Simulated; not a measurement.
{"title": "The binding of W–N pairs in Mo", "host": {"structure": "body-centred cubic", "space_group": "Im-3m (229)", "sites_in_the_supercell": 108, "its_shortest_side_Å": 13.4}, "method": "Plane-wave PAW DFT in VASP 6.6.1, at 0 K and with no zero-point energy, in one periodic supercell of the ideal crystal. The learned potential PET-MAD proposed starts, and r²SCAN relaxed them. PBEsol and RPBE are single points on those structures, scaled to each one's own volume, and might themselves prefer others. All three share r²SCAN's corrections for a denser k-mesh and for elastic images. Relaxations were at a fixed lattice, at 420 eV on a 2×2×2 Γ-centred mesh. The pairs' began shaken, and any symmetry that they nearly ended with was then made exact. The guests' values are from final single points at 500 eV, on a 3×3×3 Γ-centred mesh, with Gaussian smearing of 0.2 eV extrapolated to none. The denser mesh is 5×5×5 Γ-centred, with r²SCAN's density held, so VASP warns of its stress and forces, which aren't used. The potential relaxed 37 placings of the pair, and r²SCAN 5 of those: the nearest few, and the potential's lowest. So a lower form, or a bound one further apart, can have been missed. Sites are compared without the correction for images, with a replaced atom going to the bulk. Alone, W was first relaxed without spin, and then given a starting moment in the final point. No lone moment over 0.15 μB lasted, and the pairs ran without spin. A run with spin began with a few cycles of PBEsol+U, which aren't meant to converge, so that its moments started full. No value has a U.", "definitions": "A binding energy is the total energy of the two lone guests' cells, less that of the pair's cell and the perfect one, so it's positive where they attract. It's corrected for each cell's elastic energy with its periodic images, by point dipoles in an anisotropic continuum, from r²SCAN's stresses and stiffness in all three methods. Each guest is on the site that r²SCAN found lowest for it alone, of those listed as tried, and may shift in a pair. Only the lowest place of each sort is given, and another, such as a second kind of void, can lie within 0.03 eV. The host lacks only the atoms that the guests replace. No further vacancy, antisite or third guest takes part, and nothing precipitates, though any of those may lie far lower. Spins are collinear, with no spin–orbit coupling. A relaxation volume is that by which the free crystal would swell, and a moment is that in the atom's own sphere. A guest's neighbours are the host's atoms up to 0.35 Å beyond its nearest. A lone guest's offset of under 0.1 Å from its site may only be left from a shaken start.", "lab_check": "Pairs of a substitutional and an interstitial guest missed our mark against measurements. For O with Ti, V and Ta in Nb, r²SCAN binds too weakly by 0.19, 0.14 and 0.24 eV (27, 25 and 80%), so its mean error is 37% of their mean binding, where the mark was 30%. The signs and the order are right. Those measurements (Lauf and Altstetter, Acta Metall. 27, 1979) rest on a model of trapping in alloys of a few per cent. No other host, and no interstitial but O, was checked.", "known_errors": "The cell's size is probably the largest error. Going from 108 to 256 atoms moved r²SCAN's binding energy of the closest pair by 0.004 eV (2%) for Al–Al in Cu and 0.005 (10%) for Cu–Cu in Al, but by 0.08 (48%) for Ti–O in Al, whose greatest fell by 0.06 (60%). So one of under about 0.1 eV may be the cell's, even where the methods agree. Relaxing at the coarser settings can leave 0.02 eV, which is 20% of a weak binding of 0.1 eV. In five cases, denser meshes moved r²SCAN's by up to 0.024 eV (at most 14% of a case's largest), and the other two methods', with the shared correction, by up to 0.04 (at most 42%). In two, a higher cutoff with harder datasets moved them by up to 0.008 eV (5%). Those tests moved a lone guest's relaxation volume by up to 1.3 Å³ (20%). A harder search with the same potential, from another seed, found no lower pair in 6 of 6 cases. All these tests were in Al or Cu, but for one of the self-consistent mesh in Mo. Halving the smearing moves a binding energy by 0.005 eV on average (5% of a weak one), and by up to 0.025. No second code has repeated these values.", "host's_volume_per_atom_Å³": {"r²SCAN": 15.7, "PBEsol": 15.36, "RPBE": 16.04}, "lone_guests_in_r²SCAN": {"W": {"site": "in place of Mo", "neighbours_Å": "8 Mo at 2.73", "off_its_site_Å": 0.0, "Bader_charge": -0.18, "moment_μB": 0.0, "relaxation_volume_Å³": 0.3, "principal_elastic_dipoles_eV": [0.5, 0.5, 0.5]}, "N": {"site": "between the sites", "other_sites_tried_eV_above_it": {"off-centre in a vacancy of Mo": 1.09}, "neighbours_Å": "2 Mo at 1.94, 4 Mo at 2.19", "Bader_charge": -1.51, "relaxation_volume_Å³": 8.0, "principal_elastic_dipoles_eV": [6.7, 6.7, 27.5]}}, "pairs": [{"distance_Å": 1.94, "binding_energy_eV": {"r²SCAN": -0.106, "PBEsol": -0.128, "RPBE": -0.109}, "of_which_the_corrections_eV": {"for_images": 0.002, "to_the_densest_mesh": -0.004}, "r²SCAN": {"shared_neighbours": 4, "change_in_relaxation_volume_Å³": 0.3, "host's_largest_move_Å": 0.36, "W": {"neighbours_Å": "4 Mo at 2.60, 5 Mo at 2.92", "off_its_site_Å": 0.36, "Bader_charge": 0.15}, "N": {"neighbours_Å": "1 Mo at 1.93, 4 Mo at 2.19", "Bader_charge": -1.53}}}, {"distance_Å": 2.17, "binding_energy_eV": {"r²SCAN": -0.105, "PBEsol": -0.091, "RPBE": -0.096}, "of_which_the_corrections_eV": {"for_images": 0.002, "to_the_densest_mesh": -0.005}, "r²SCAN": {"shared_neighbours": 4, "change_in_relaxation_volume_Å³": -0.1, "host's_largest_move_Å": 0.36, "W": {"neighbours_Å": "4 Mo at 2.75, 2 Mo at 2.76, 2 Mo at 2.92, 2 Mo at 3.09", "off_its_site_Å": 0.05, "Bader_charge": 0.09}, "N": {"neighbours_Å": "2 Mo at 1.94, 2 Mo at 2.19, 1 Mo at 2.20", "Bader_charge": -1.53}}}, {"distance_Å": 3.55, "binding_energy_eV": {"r²SCAN": -0.012, "PBEsol": -0.01, "RPBE": -0.011}, "of_which_the_corrections_eV": {"for_images": 0.003, "to_the_densest_mesh": -0.004}, "r²SCAN": {"shared_neighbours": 2, "change_in_relaxation_volume_Å³": 0.0, "host's_largest_move_Å": 0.36, "W": {"neighbours_Å": "2 Mo at 2.72, 4 Mo at 2.74, 2 Mo at 2.75", "off_its_site_Å": 0.02, "Bader_charge": -0.16}, "N": {"neighbours_Å": "2 Mo at 1.94, 2 Mo at 2.18, 2 Mo at 2.19", "Bader_charge": -1.51}}}, {"distance_Å": 3.93, "binding_energy_eV": {"r²SCAN": -0.029, "PBEsol": -0.03, "RPBE": -0.027}, "of_which_the_corrections_eV": {"for_images": 0.0, "to_the_densest_mesh": -0.004}, "r²SCAN": {"shared_neighbours": 1, "change_in_relaxation_volume_Å³": 0.0, "host's_largest_move_Å": 0.36, "W": {"neighbours_Å": "1 Mo at 2.61, 1 Mo at 2.69, 2 Mo at 2.72, 1 Mo at 2.74, 2 Mo at 2.75, 1 Mo at 2.80", "off_its_site_Å": 0.06, "Bader_charge": -0.17}, "N": {"neighbours_Å": "2 Mo at 1.94, 1 Mo at 2.18, 3 Mo at 2.19", "Bader_charge": -1.51}}}, {"distance_Å": 4.85, "binding_energy_eV": {"r²SCAN": 0.015, "PBEsol": 0.009, "RPBE": 0.013}, "of_which_the_corrections_eV": {"for_images": 0.001, "to_the_densest_mesh": -0.001}, "r²SCAN": {"shared_neighbours": 1, "change_in_relaxation_volume_Å³": 0.0, "host's_largest_move_Å": 0.36, "W": {"neighbours_Å": "4 Mo at 2.69, 4 Mo at 2.79, 1 Mo at 2.91", "off_its_site_Å": 0.12, "Bader_charge": -0.12}, "N": {"neighbours_Å": "2 Mo at 1.94, 4 Mo at 2.19", "Bader_charge": -1.51}}}], "greatest_binding_energy_of_these_eV": {"r²SCAN": 0.015, "PBEsol": 0.009, "RPBE": 0.013}, "the_methods'_agreement": {"the_closest_form": "repels in r²SCAN, PBEsol and RPBE", "each_method's_lowest_form": "is within 0.02 eV of no binding in r²SCAN, PBEsol and RPBE", "methods_that_prefer_another_form_than_r²SCAN's_by_over_0.02_eV": "none"}, "atoms_near_r²SCAN's_lowest_pair_Å": "W 0.00 0.00 0.00; N 0.00 0.00 4.85; Mo 0.00 0.00 2.91; Mo 0.00 0.00 6.79; Mo -1.55 1.55 4.85; Mo -1.55 -1.55 4.85; Mo 1.55 -1.55 4.85; Mo 1.55 1.55 4.85; Mo 1.58 -1.58 -1.49; Mo -1.58 1.58 -1.49; Mo 1.58 1.58 -1.49; Mo -1.58 -1.58 -1.49; Mo 1.60 1.60 1.64; Mo -1.60 -1.60 1.64; Mo -1.60 1.60 1.64; Mo 1.60 -1.60 1.64; Mo 0.00 0.00 -3.07; Mo 3.16 0.00 0.09; Mo 0.00 3.16 0.09; Mo 0.00 -3.16 0.09; Mo -3.16 0.00 0.09", "run_times": ["a reference's energy against its size, by r²SCAN in VASP (1 atoms): 62 s on 32 vCPUs (AMD EPYC).", "a reference's energy against its size, by PBEsol in VASP (1 atoms): 46 s on 32 vCPUs (AMD EPYC).", "a reference's energy against its size, by RPBE in VASP (1 atoms): 48 s on 32 vCPUs (AMD EPYC).", "a relaxation by r²SCAN at the quick settings, in VASP, 11 runs (108 to 109 atoms): 2,053 to 9,843 s each on 32 vCPUs (AMD EPYC, Intel Xeon).", "the strained host, for its stiffness, by r²SCAN in VASP, 6 runs (1 atoms): 311 to 1,766 s each on 32 vCPUs (AMD EPYC).", "tests of the perfect cell for a distortion and a moment, by r²SCAN in VASP (108 atoms): 12,443 s on 32 vCPUs (AMD EPYC).", "a single point by r²SCAN at the final settings, and on a denser mesh with its density held, in VASP, 9 runs (108 to 109 atoms): 4,574 to 14,421 s each on 32 vCPUs (AMD EPYC, Intel Xeon).", "a search with the learned potential PET-MAD, 6 runs: 26 to 94 s each on 8 vCPUs (AMD EPYC, Intel Xeon).", "a single point by PBEsol at the final settings, in VASP, 8 runs (108 to 109 atoms): 766 to 1,883 s each on 32 vCPUs (AMD EPYC, Intel Xeon).", "a single point by RPBE at the final settings, in VASP, 8 runs (108 to 109 atoms): 818 to 2,883 s each on 32 vCPUs (AMD EPYC, Intel Xeon)."]}